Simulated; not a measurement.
{"formula": "YMnS3", "space_group": "Pnma", "property": "plasma frequency and Fermi velocity", "method": {"name": "r²SCAN", "program": "The DFT code and BoltzTraP2 26.3.1", "known_error": "In our tests on 28 metals, its plasma frequencies missed the measured ones by 13% in the median and were mostly too high, most of all in the magnets Fe and FeSn, at 1.7 and 2.6 times the measured."}, "notes": ["BoltzTraP2 interpolated the bands from 270 irreducible k-points. The sums over the Fermi surface are at 300 K, without spin–orbit coupling. The plasma frequency is Drude's, unscreened. All electrons are taken to have one mean free path λ, which isn't calculated. Correlations that make electrons heavier are left out.", "These are the figures of the magnetic order that is given, and can change much with that order.", "The remaining notes are on the crystal's structure and ground state.", "Without a U, r²SCAN can turn an insulating sulfide or selenide with moments into a metal, as r²SCAN did GaV₄S₈ in our tests, though most such metals had no gap in HSE06 either.", "r²SCAN can give a metal moments that are too large, or that the real one lacks, and can choose the wrong order."], "caution": "Some of these results are doubtful; see the notes after them.", "structure": {"cell": {"a": 7.717, "b": 3.794, "c": 12.698}, "sites": [["Y", "4c", 0.085, 0.25, 0.1686], ["Mn", "4c", 0.3463, 0.25, 0.9491], ["S", "4c", 0.2004, 0.25, 0.7881], ["S", "4c", 0.3465, 0.25, 0.5118], ["S", "4c", 0.4767, 0.25, 0.1138]], "relaxed_in": "r²SCAN", "starting_structure": "a calculated one from the Alexandria database"}, "values": {"plasma_frequency_eV": 1.17, "rms_fermi_velocity_1e5_m_per_s": 2.63, "resistivity_times_mean_free_path_1e-16_ohm_m2": 97.5, "lowest_plasma_frequency_eV": 0.63, "highest_plasma_frequency_eV": 1.39, "resistivity_times_mean_free_path_along_best_axis_1e-16_ohm_m2": 71.0, "resistivity_times_mean_free_path_along_worst_axis_1e-16_ohm_m2": 327}, "ground_state": {"method": "r²SCAN", "program": "dft", "energy_above_hull_meV_per_atom": 82, "magnetic_order": "antiferromagnetic", "kind_of_order_is_decided_in_this_method": false}, "notes_on_the_results": {"notes": ["The plasma frequency is 1.39 eV along a, 1.34 along b and 0.63 along c, with a root mean square of 1.17. On their own k-mesh, these sums have 0.14 states per eV and atom at the Fermi level.", "The resistivity times λ is 71.0 × 10⁻¹⁶ Ω m² along a, 73.5 along b and 327 along c, with a harmonic mean of 97.5.", "In this method it has few carriers, whose number rests on a slight overlap of the bands, so these figures are only rough.", "The remaining notes are on the crystal's structure and ground state.", "Another structure of this formula, one from Alexandria in space group Pnma too but with its atoms arranged differently, lies 67 meV per atom below the crystal.", "The magnetic order is undecided, since the lowest states are too close to rank with confidence.", "Against the structure on which the magnetic orders were first compared, the lowest one's relaxation shifts atoms by up to 0.05 Å."]}, "run_times": {"this_property": ["r²SCAN single point with band energies, 5 runs (20 atoms, 264 k-points, spin-polarised): from 52 s (bands at 48 k-points) to 2.2 min (bands at 320 k-points) on 16 vCPUs (AMD EPYC), summing to 7.7 min.", "BoltzTraP2, band interpolation and Boltzmann transport, 3 runs (20 atoms): from 4 s (10 bands, 48 irreducible k-points) to 4 s (12 bands, 270 irreducible k-points) on 4 vCPUs (AMD EPYC), summing to 12 s.", "Together these used 2.1 vCPU-hours."]}}